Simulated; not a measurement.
{"formula": "Cs2RbSnSb2", "space_group": "Ibam", "property": "relaxed structure and formation energy", "method": {"name": "r²SCAN+rVV10", "program": "dft"}, "notes": ["The values with spin–orbit coupling rest on a further run, with no atom moved. All the others leave it out.", "The hull is built from a list of measured and predicted phases of these elements, in the same method. Most of those were relaxed by a learned potential and then loosely by DFT, which in a few left the potential's cell as it was.", "The states at the Fermi level are averaged over about 0.1 eV.", "Our list of phases has no other structure of this formula, so none was compared."], "structure": {"cell": {"a": 8.336, "b": 16.845, "c": 7.636}, "sites": [["Cs", "8j", 0.2412, 0.3272, 0], ["Rb", "4a", 0, 0, 0.25], ["Sn", "4b", 0.5, 0, 0.25], ["Sb", "8j", 0.1931, 0.5998, 0]], "relaxed_in": "r²SCAN+rVV10", "before_relaxation": {"source": "a calculated one from the Alexandria database", "space_group": "Ibam", "cell": {"a": 8.812, "b": 17.025, "c": 7.728}, "sites": [["Cs", "8j", 0.2116, 0.3239, 0], ["Rb", "4a", 0, 0, 0.25], ["Sn", "4b", 0.5, 0, 0.25], ["Sb", "8j", 0.1935, 0.5958, 0]]}}, "values": {"formation_energy_eV_per_atom": -0.497, "energy_above_hull_meV_per_atom": 75, "cohesive_energy_eV_per_atom": 2.4, "band_gap_eV": 0.0, "states_at_fermi_level_per_eV_per_atom": 0.36, "unenhanced_sommerfeld_coefficient_mJ_per_K2_per_mol_of_atoms": 0.85, "density_g_per_cm3": 4.42, "volume_Å3_per_atom": 44.67, "magnetic_order": "none", "formation_energy_with_spin_orbit_eV_per_atom": -0.499, "band_gap_with_spin_orbit_eV": 0.0, "states_at_fermi_level_with_spin_orbit_per_eV_per_atom": 0.36, "dimensions_of_bonding": 3, "is_polar": false, "nearest_neighbours_Å": {"Sn–Sb": 3.01, "Rb–Sb": 3.61, "Cs–Sb": 3.82}, "neighbours": {"Cs": "4 Sb (1 at 3.82, 1 at 3.87 and 2 at 4.03 Å), 2 Sn at 4.02 Å, 2 Rb at 4.10 Å and 4 Cs (2 at 4.62 and 2 at 4.91 Å) [2 more Sb at 4.61 to 4.87 Å]", "Rb": "4 Sb at 3.61 Å, 2 Rb at 3.82 Å, 4 Cs at 4.10 Å and 2 Sn at 4.17 Å", "Sn": "4 Sb at 3.01 Å, 2 Sn at 3.82 Å, 4 Cs at 4.02 Å and 2 Rb at 4.17 Å", "Sb": "2 Sn at 3.01 Å (79° apart), 2 Rb at 3.61 Å and 4 Cs (1 at 3.82, 1 at 3.87 and 2 at 4.03 Å) [1 more Cs at 4.61 Å]"}, "lowest_mixture_of_other_formulas": [{"formula": "Cs2SnSb", "space_group": "Pmc2_1", "share_of_atoms": 0.667, "formation_energy_eV_per_atom": -0.573, "structure_is_by_analogy": true}, {"formula": "RbSb", "space_group": "P2_1/c", "share_of_atoms": 0.333, "formation_energy_eV_per_atom": -0.569, "structure_is_from": "the Materials Project"}], "energy_above_that_mixture_meV_per_atom": 75}, "notes_on_the_results": {"notes": ["DFT reaches this structure both by itself and after a learned potential has taken the relaxation's first steps. No distortion of lower symmetry was looked for, except any that an order of spins or orbitals brings, so the crystal may be unstable against one.", "The formation energy is relative to bcc Cs, bcc Rb, grey Sn and rhombohedral Sb.", "No lower state came from starting with parallel or opposed spins."], "on_the_method": {"known_error": "On compounds with a large volume per atom in our tests, it missed measured formation enthalpies by 0.06 eV per atom and volumes by 1.7% on average. Its competing phases and elements may have used any of our builds. Put on one zero, their energies agreed within 0.13 meV per atom in nine of ten, but about one magnetic run in fifty ended in another state."}}, "run_times": {"relaxation_and_ground_state": ["The learned potential PET-MAD, first guess at the structure, which DFT may not use (12 atoms): 12 s on 4 vCPUs (AMD EPYC).", "r²SCAN+rVV10 single point, 3 runs (12 atoms): from 17 s (16 k-points, spin-polarised) to 27 s (75 k-points, light settings) on 4 vCPUs (Intel Xeon), summing to 62 s.", "r²SCAN+rVV10 single point, 8 runs (light settings): from 12 s (12 atoms, 96 k-points) to 29 s (24 atoms, 48 k-points, spin-polarised) on 16 vCPUs (Intel Xeon), summing to 2.8 min.", "r²SCAN+rVV10 relaxation, 3 runs (12 atoms): from 15 s (32 k-points, 5 steps) to 33 s (75 k-points, 7 steps) on 16 vCPUs (Intel Xeon), summing to 77 s.", "r²SCAN+rVV10 single point with band energies (12 atoms, 96 k-points, bands at 77 k-points): 37 s on 16 vCPUs (Intel Xeon).", "r²SCAN+rVV10 single point with density of states (12 atoms, 32 k-points, 256-point k-mesh for the density of states): 11 s on 16 vCPUs (Intel Xeon).", "r²SCAN+rVV10+SOC single point with density of states (12 atoms, 32 k-points, 256-point k-mesh for the density of states): 21 s on 16 vCPUs (AMD EPYC).", "Together these used 89 vCPU-minutes."]}}